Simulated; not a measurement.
{"material": "amorphous Sb₂₇Ge₂₁As₁₄S₃₈", "family": "infrared chalcogenide glasses", "design": {"base": "S", "second": "As", "second_percent": 14, "third": "Sb", "third_percent": 27, "fourth": "Ge", "fourth_percent": 21}, "nominal_atomic_percent": {"As": 14.0, "Ge": 21.0, "S": 38.0, "Sb": 27.0}, "method": "One cell of this glass, which learned potentials quenched from the melt and DFT then relaxed. One cell's values scatter about the glass's. The melts were cooled under a load, which was chosen to bring six trial glasses near their measured densities. So fast a quench leaves more disorder than a real glass has, and the composition may really crystallise or unmix. VASP then calculated the cells in r²SCAN+rVV10 at one k-point, without spin. A cell counts as relaxed if no force is over 0.15 eV/Å. A learned potential proposes how the ions follow a strain or a field, and directions in which it slides are pinned. That can leave one cell's modulus a fifth too high. The moduli are Voigt's averages, an upper bound. Neighbours are counted within 0.4 Å of the sum of their covalent radii but not across four-membered rings, and their means are over the atoms. The mean bond length averages each kind of bond's median. The formation energy is from the elements' crystals and molecules, whose runs had their own cutoff and k-meshes, with no correction. The electrons' responses are plain r²SCAN's. The spectrum is of independent electrons on a finer mesh, with the empty bands raised by HSE06's shift. Tauc's line is fitted where α is 100,000 to 400,000 per cm. The index is at 1550 nm, from that spectrum alone. The index leaves out the defects' absorption, below the Tauc gap or under 0.25 eV in r²SCAN. A nearly gapless cell's index can be a fifth from the others'.", "check_against_measurements": {"summary": "Against measurements on chalcogenide films and glasses, this method's mean error, and its root-mean-square error in a change, were: density 3% low and 4% (32 cases, and 1 with no value); Young's modulus 14% low and 20% (32 cases); index 7% high and 11% (18 cases); dielectric constant κ 4% high and 24% (8 cases, and 2 with no value); Tauc gap 22% low and 29% (27 cases). Over amorphous materials of all sorts, they were 1% high and 2% for 50 bond lengths, and 1% high and 13% for 53 coordination numbers. Between like materials the Tauc gap did no better than predicting no change. There were too few cases to judge dielectric constant κ. No formation energy or thermal conductivity was compared.", "properties": {"density": {"bar": "met", "least_change_taken_as_resolved": "10%"}, "Young's modulus": {"bar": "missed, with an error in a change of 20%, against a bar of 13% and 44% for predicting no change", "least_change_taken_as_resolved": "22%"}, "refractive index": {"bar": "missed, with an error in a change of 11%, against a bar of 3.5% and 22% for predicting no change", "least_change_taken_as_resolved": "13%"}, "mean bond length": {"bar": "missed, with an error in a change of 2.7% among films, against a bar of 2% and 22% for predicting no change", "least_change_taken_as_resolved": "4%"}, "mean coordination number": {"bar": "missed, with an error in a change of 13% (15% among films), against a bar of 10% and 69% for predicting no change", "least_change_taken_as_resolved": "17%"}}, "failed": {"Tauc gap, between like materials": "an error in a change of 29%, against a bar of 9% and 24% for predicting no change"}}, "atoms_in_the_cell": {"As": 14, "Ge": 22, "S": 39, "Sb": 28}, "density_g_per_cm3": 4.473, "youngs_modulus_gpa": 32.112, "mean_coordination": 2.893, "mean_bond_length_angstrom": 2.497, "formation_energy_ev_per_atom": -0.106, "static_dielectric_constant": 18.982, "refractive_index": 3.439, "tauc_gap_ev": 1.071, "bulk_modulus_gpa": 20.261, "shear_modulus_gpa": 12.992, "electronic_dielectric_constant": 11.487, "hse06_gap_between_levels_at_gamma_ev": 1.234, "failures": [], "structure_from_the_learned_potential": {"cubic_cell_side_angstrom": 13.909, "positions_angstrom": {"As": [[0.493, 7.061, 6.052], [0.951, 9.048, 7.44], [7.773, 5.233, 10.6], [8.318, 8.781, 8.635], [11.332, 13.483, 7.084], [2.383, 12.27, 6.861], [8.484, 3.431, 0.951], [6.744, 7.071, 9.419], [13.597, 0.195, 12.575], [1.741, 10.342, 5.479], [11.057, 6.711, 11.631], [0.754, 5.807, 10.18], [8.151, 5.915, 0.88], [11.018, 8.777, 0.573]], "Ge": [[11.4, 1.28, 12.929], [6.354, 3.155, 6.271], [9.485, 10.754, 1.186], [10.219, 11.362, 3.557], [3.529, 6.692, 0.034], [8.734, 6.553, 12.454], [10.393, 8.33, 9.899], [11.116, 1.743, 3.816], [1.104, 0.68, 3.069], [11.015, 0.95, 1.461], [6.474, 3.06, 2.406], [8.238, 12.964, 13.9], [10.333, 13.53, 4.849], [6.762, 3.244, 12.961], [3.774, 8.982, 5.616], [8.577, 2.218, 5.824], [12.728, 9.317, 2.182], [4.315, 11.412, 8.177], [10.417, 6.563, 1.515], [5.553, 13.746, 11.294], [7.178, 9.412, 3.858], [2.618, 4.795, 9.018]], "S": [[2.398, 13.313, 1.844], [10.961, 6.525, 3.701], [12.974, 2.374, 9.604], [11.741, 7.588, 8.136], [1.721, 3.635, 7.349], [7.405, 7.402, 4.624], [6.759, 0.84, 13.038], [7.64, 9.377, 1.661], [2.008, 5.046, 13.9], [12.646, 2.721, 5.156], [4.984, 10.15, 3.955], [8.132, 0.094, 5.171], [5.641, 0.965, 2.591], [4.135, 3.694, 10.201], [12.115, 10.174, 4.131], [2.589, 8.611, 13.167], [8.535, 10.691, 5.046], [5.121, 9.439, 7.311], [8.226, 8.748, 12.281], [6.997, 11.909, 11.112], [3.704, 6.504, 8.081], [12.13, 12.881, 1.641], [0.267, 2.363, 1.858], [13.64, 13.309, 4.29], [5.28, 6.535, 12.59], [0.39, 7.745, 2.474], [8.877, 0.369, 1.78], [5.11, 3.962, 0.856], [4.16, 12.591, 12.871], [2.366, 1.714, 4.613], [13.832, 9.41, 10.959], [5.724, 4.097, 4.287], [8.963, 5.436, 6.816], [9.451, 3.213, 4.019], [3.368, 10.334, 9.947], [0.187, 10.477, 0.715], [12.091, 5.222, 0.785], [10.089, 13.36, 12.399], [4.219, 7.275, 2.081]], "Sb": [[2.726, 2.263, 11.618], [12.308, 9.914, 7.431], [13.122, 5.608, 3.007], [0.005, 8.35, 13.209], [8.521, 12.666, 9.37], [9.384, 7.793, 6.278], [10.385, 2.057, 7.737], [5.706, 10.795, 0.294], [13.593, 5.12, 7.768], [4.838, 1.254, 7.437], [2.246, 11.847, 11.483], [3.47, 9.616, 1.787], [6.508, 5.754, 7.068], [3.053, 6.316, 5.702], [2.369, 0.185, 9.655], [9.658, 2.906, 11.759], [11.794, 10.6, 10.237], [8.221, 1.609, 9.592], [13.666, 0.775, 6.324], [13.403, 13.896, 9.937], [3.845, 1.327, 0.923], [3.938, 13.729, 5.096], [2.483, 3.617, 2.132], [12.115, 11.913, 13.271], [10.358, 4.862, 9.791], [5.766, 8.909, 11.876], [6.471, 12.775, 7.24], [0.101, 3.57, 11.504]]}}, "structure_relaxed_by_dft": {"cubic_cell_side_angstrom": 13.946, "positions_angstrom": {"As": [[0.501, 7.052, 6.102], [0.967, 9.043, 7.513], [7.809, 5.218, 10.594], [8.375, 8.864, 8.652], [11.314, 13.518, 7.088], [2.432, 12.287, 6.906], [8.49, 3.449, 0.908], [6.841, 7.108, 9.435], [13.703, 0.156, 12.659], [1.77, 10.353, 5.541], [11.079, 6.723, 11.676], [0.78, 5.822, 10.231], [8.153, 5.922, 0.899], [11.031, 8.751, 0.584]], "Ge": [[11.459, 1.259, 12.937], [6.372, 3.215, 6.261], [9.493, 10.766, 1.148], [10.186, 11.372, 3.558], [3.502, 6.699, 0.003], [8.732, 6.536, 12.492], [10.429, 8.335, 9.916], [11.107, 1.715, 3.782], [1.139, 0.689, 3.096], [11.031, 0.927, 1.422], [6.502, 3.091, 2.403], [8.208, 13.012, 13.876], [10.333, 13.542, 4.84], [6.695, 3.319, 13.01], [3.824, 9.027, 5.662], [8.596, 2.27, 5.813], [12.723, 9.319, 2.212], [4.385, 11.448, 8.254], [10.44, 6.541, 1.54], [5.552, 13.832, 11.255], [7.195, 9.433, 3.857], [2.684, 4.807, 9.109]], "S": [[2.423, 13.337, 1.864], [10.995, 6.528, 3.735], [12.989, 2.429, 9.693], [11.774, 7.537, 8.167], [1.777, 3.583, 7.484], [7.575, 7.416, 4.562], [6.736, 0.878, 13.046], [7.591, 9.469, 1.646], [1.982, 5.049, 13.944], [12.628, 2.71, 5.134], [4.974, 10.095, 3.921], [8.129, 0.135, 5.163], [5.651, 0.999, 2.677], [4.162, 3.74, 10.388], [12.092, 10.189, 4.151], [2.539, 8.632, 13.212], [8.505, 10.748, 5.064], [5.243, 9.511, 7.31], [8.226, 8.743, 12.336], [6.989, 11.974, 11.042], [3.749, 6.551, 8.154], [12.168, 12.923, 1.663], [0.283, 2.371, 1.868], [13.702, 13.338, 4.305], [5.174, 6.575, 12.488], [0.367, 7.764, 2.499], [8.893, 0.338, 1.749], [5.127, 3.965, 0.827], [4.133, 12.609, 12.796], [2.362, 1.739, 4.666], [13.898, 9.36, 11.031], [5.767, 4.18, 4.27], [9.0, 5.5, 6.838], [9.47, 3.23, 3.981], [3.314, 10.31, 9.941], [0.168, 10.49, 0.747], [12.089, 5.136, 0.852], [10.137, 13.382, 12.398], [4.23, 7.285, 2.035]], "Sb": [[2.714, 2.224, 11.668], [12.355, 9.899, 7.501], [13.16, 5.598, 3.043], [13.914, 8.33, 13.297], [8.578, 12.73, 9.34], [9.475, 7.849, 6.294], [10.449, 2.075, 7.715], [5.649, 10.881, 0.253], [13.692, 5.078, 7.814], [4.925, 1.291, 7.474], [2.212, 11.883, 11.438], [3.443, 9.618, 1.732], [6.543, 5.855, 7.025], [3.099, 6.362, 5.768], [2.294, 0.236, 9.613], [9.727, 2.933, 11.837], [11.861, 10.573, 10.317], [8.297, 1.645, 9.619], [13.663, 0.796, 6.326], [13.405, 0.038, 10.028], [3.872, 1.309, 0.961], [3.959, 13.774, 5.153], [2.494, 3.617, 2.153], [12.145, 11.952, 13.338], [10.418, 4.862, 9.881], [5.771, 8.95, 11.835], [6.568, 12.848, 7.207], [0.14, 3.612, 11.606]]}}, "run_times": ["melt and quench on a learned NEP in LAMMPS, and an anneal on PET-MAD-S 1.6, 6 runs (97 to 103 atoms): 849 to 1,610 s each on 4 vCPUs (AMD EPYC, Intel Xeon).", "r²SCAN+rVV10 relaxation in VASP, 6 runs (97 to 103 atoms): 296 to 888 s each on 16 vCPUs (AMD EPYC, Intel Xeon).", "r²SCAN response to a field in VASP, 4 runs (97 to 103 atoms): 1,372 to 4,107 s each on 16 vCPUs (AMD EPYC).", "r²SCAN+rVV10 force constants in VASP, 4 runs (97 to 103 atoms): 427 to 775 s each on 16 vCPUs (AMD EPYC).", "r²SCAN+rVV10 elastic constants in VASP, 6 runs (97 to 103 atoms): 625 to 1,310 s each on 16 vCPUs (AMD EPYC, Intel Xeon).", "HSE06 levels in VASP, 4 runs (97 to 103 atoms): 168 to 222 s each on 16 vCPUs (AMD EPYC, Intel Xeon).", "r²SCAN optical spectrum in VASP, 4 runs (97 to 103 atoms): 378 to 825 s each on 16 vCPUs (AMD EPYC, Intel Xeon)."]}